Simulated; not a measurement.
{"step": "O–H → bare O + H on a nearby anion", "site": "a dangling bond on O, backed by one Al", "place": "0.9 Å into the amorphous Al₂O₃ from interface 2, monolayer MoS₂ over amorphous Al₂O₃", "stack": "amorphous Al₂O₃ on monolayer MoS₂", "series": ["the step X–H → bare X + H on a nearby anion (X is the site's own atom), at the dangling bonds in a stack of amorphous Al₂O₃ on monolayer MoS₂"], "model": "The clean cell has 210 atoms and is 12.7 × 11.0 Å in the plane. It repeats 6 Å of monolayer MoS₂ and 13 Å of amorphous Al₂O₃, with no vacuum. The periodic stack alternates unstrained monolayer MoS₂ with amorphous Al₂O₃, whose outermost O atoms are 11 Å apart, across van der Waals gaps. The oxide's faces have 2.9 hydroxyl groups per nm². The oxide was melted and quenched alone, between flat walls, on the learned potential NEP89, and then annealed on the learned potential PET-MAD, while a restraint kept the film from polarising along the normal. This one was chosen from 8 that r²SCAN+rVV10 relaxed, by their energies, gaps, built-in fields and odd coordinations. r²SCAN+rVV10 aged it by keeping whichever of 168 local disturbances lowered it, and relaxed its atoms and its period. It is one model of many possible local structures. The disorder of so small a cell leaves a built-in field of about 0.4 V/nm in the film, in HSE06, which shifts its levels with depth.", "method": "Plane-wave PAW DFT in our DFT code, with waves that fade out about a cutoff of 510 eV and end at 561, the one k-point (¼, ¼, ¼) and 0.01 eV of Gaussian smearing. A model of springs sketched routes for this step, with its possible partners and the sides from which they meet. A learned potential followed those, and proposed 3 routes. The meta-GGA r²SCAN took a single point at each one's top, and relaxed the ends of each, with all atoms free in a fixed lattice. It ran a climbing-image nudged elastic band of five inner images on 2 of them, and the one with about the lowest top is given, with a preference for the named bonds and for low ends. The screened hybrid HSE06 then relaxed that route's ends and band again. The values in the double range-separated hybrid HISS are single points on HSE06's structures. The values in the GGA RPBE are single points on r²SCAN's structures. In this stack r²SCAN has rVV10 and HSE06 has D3(BJ), and the others have no dispersion. The periodic images of each stage's fitted dipole are removed by this study's own model of layered dielectrics. In the model that corrects for periodic images, the sheet has its bulk crystal's permittivities over one layer's spacing, and a further 0.6 Å of vacuum, with smoothed edges, parts it from the insulator on each side. That width was fitted to the far atoms' potentials in 58 charged states of such stacks with glasses, and in five with h-BN. Every functional's start, top and end were solved with a search for lower electronic states. This is one step at one site of one model, and another mechanism can be lower. The energies have no vibrations, tunnelling or temperature.", "known_errors": "Against 10 measured activation energies of H₂'s reaction with dangling bonds and of the H's loss, with zero-point terms, HSE06 was 0.35 eV off on average (16% of their size). That missed our marks, but beat predicting no change between like cases. The others' mean misses were: HISS 0.36 eV (17%), r²SCAN 0.39 eV (18%). At the Si and Ge of a channel, its barriers counted from H₂ in the gas were on average 0.33 eV too low (21%), and its energies to free an H atom 0.48 eV too high (18%). Some of the measured barriers count from H₂ dissolved in the oxide, which could move that first error by 0.1 eV (6%) either way. Those are all in Si, SiGe, SiC or SiO₂, and no other material's, passivant's or step's energy was checked. In 162 cases drawn at random, a wider search from another seed found a top over 0.1 eV lower in r²SCAN for 11, by up to 1.05 eV (65% of its barrier). In 124 cases, VASP's r²SCAN barrier on the same structures differed by 0.01 eV on average (0.9%).", "notes": ["In HSE06 O132 doesn't end bare, but bonded to S28 too."], "conventions": "The reaction energy is the end's less the start's. Each is this route's own local minimum, with the reactants or the products side by side, and their lowest form can lie well under it. Atoms keep their numbers in the clean stack, but for added ones and the site's own H, which follow those, and z runs across the layers. Each near atom is given in one periodic image, so a bond may cross the cell's edge. An IAO charge is an atom's charge in our DFT code's intrinsic atomic orbitals.", "bonds_in_HSE06": {"broken": ["S28–Mo38", "O132–H211"], "formed": ["S28–O132", "S28–H211", "Mo38–H211"]}, "barrier_eV": {"HSE06": 3.67, "HISS": 3.85, "r²SCAN": 3.65, "RPBE": 3.1}, "reverse_barrier_eV": {"HSE06": 0.28, "HISS": 0.28, "r²SCAN": 0.34, "RPBE": 0.2}, "reaction_energy_eV": {"HSE06": 3.39, "HISS": 3.57, "r²SCAN": 3.31, "RPBE": 2.9}, "agreement_of_the_functionals": {"spread_of_the_barrier": "0.75 eV, or 20% of HSE06's barrier", "all_give_the_reaction_energy_one_sign": true}, "paths": {"HSE06": {"distance_along_it_angstrom": [0.0, 1.65, 3.35, 4.92, 6.49, 7.7, 9.33], "uncorrected_energy_eV": [0.0, 0.02, 0.11, 3.08, 3.44, 3.68, 3.4], "lengths_angstrom": {"S28–Mo38": [2.38, 2.38, 2.35, 2.34, 2.74, 2.96, 3.21], "S28–O132": [3.11, 3.02, 2.89, 2.43, 1.68, 1.64, 1.64], "S28–H211": [2.47, 2.34, 2.14, 1.41, 1.34, 1.43, 1.68], "Mo38–H211": [4.75, 4.59, 4.32, 3.25, 2.75, 2.05, 1.66], "O132–H211": [0.95, 0.95, 0.96, 1.65, 2.11, 2.69, 3.25]}}, "r²SCAN": {"distance_along_it_angstrom": [0.0, 1.71, 3.12, 4.55, 6.07, 7.29, 8.85], "uncorrected_energy_eV": [0.0, 0.02, 0.07, 1.99, 3.65, 3.34, 3.31], "lengths_angstrom": {"S28–Mo38": [2.4, 2.39, 2.38, 2.33, 2.73, 3.2, 3.23], "S28–O132": [3.07, 2.96, 2.93, 2.52, 2.17, 1.67, 1.66], "S28–H211": [2.62, 2.5, 2.23, 1.55, 1.39, 1.63, 1.65], "Mo38–H211": [4.91, 4.75, 4.47, 3.5, 2.14, 1.67, 1.67], "O132–H211": [0.96, 0.96, 0.96, 1.33, 2.95, 3.23, 3.26]}}}, "hydrogen's_vibrations_in_r²SCAN": {"moving_atoms_with_all_others_held": ["H211"], "harmonic_modes_per_cm": {"start": [302, 683, 3760], "top": ["393i", 450, 2154], "end": [384, 716, 2004]}, "zero_point_energy_to_add_eV": {"barrier": {"H": -0.133, "D": -0.094}, "reverse_barrier": {"H": -0.031, "D": -0.022}, "reaction_energy": {"H": -0.102, "D": -0.072}}}, "rates": {"about": "Estimates as (kT/h) exp(−barrier/kT), with any zero-point term above, and with no entropy or tunnelling. They are for atoms that already lie as at that end, so the supply of a reactant isn't in them. A barrier under 0.15 eV has none, nor has a path with no top between its ends, or an end that is held or that lies over a dip. The isotope ratio is from the harmonic partition functions of the modes above. An error of 0.1 eV is a factor of 18 at 125 °C, and of 6 at 400 °C.", "forward at 125 °C": {"log10_per_second": {"HSE06": -31.9, "HISS": -34.1, "r²SCAN": -31.6, "RPBE": -24.6}, "spread_in_decades": 9.5, "rate_over_that_with_D_for_every_moving_H": 3.6}, "forward at 400 °C": {"log10_per_second": {"HSE06": -13.3, "HISS": -14.7, "r²SCAN": -13.2, "RPBE": -9.1}, "spread_in_decades": 5.6, "rate_over_that_with_D_for_every_moving_H": 2.4}, "reverse at 125 °C": {"log10_per_second": {"HSE06": 9.8, "HISS": 9.8, "r²SCAN": 9.0, "RPBE": 10.8}, "spread_in_decades": 1.8, "rate_over_that_with_D_for_every_moving_H": 1.5}, "reverse at 400 °C": {"log10_per_second": {"HSE06": 11.3, "HISS": 11.3, "r²SCAN": 10.8, "RPBE": 11.9}, "spread_in_decades": 1.1, "rate_over_that_with_D_for_every_moving_H": 1.4}}, "electrons_in_HSE06": {"gap of monolayer MoS₂, eV": 2.12, "start": {"iao_charges": {"H211": 0.38, "O132": -0.86, "S28": -0.23}}, "top": {"iao_charges": {"H211": 0.09, "O132": -0.87, "S28": 0.48}, "localised orbitals over the valence edge of monolayer MoS₂": [{"eV": 0.65, "spin": "both", "filling": 1.0, "largest_shares": {"Mo38": 0.27, "H211": 0.1, "S28": 0.1, "O132": 0.09}}]}, "end": {"iao_charges": {"H211": -0.06, "O132": -0.85, "S28": 0.31}}}, "ends_in_HSE06": {"start": [{"atom": "H211", "bonds_angstrom": {"O132": 0.953}}, {"atom": "O132", "bonds_angstrom": {"H211": 0.953, "Al69": 1.717}, "bond_angles_degrees": [125.1]}, {"atom": "S28", "bonds_angstrom": {"Mo38": 2.385, "Mo6": 2.395, "Mo26": 2.396}, "bond_angles_degrees": [83.6, 83.9, 84.1]}], "end": [{"atom": "H211", "bonds_angstrom": {"Mo38": 1.656, "S28": 1.681}, "bond_angles_degrees": [148.5]}, {"atom": "O132", "bonds_angstrom": {"S28": 1.638, "Al69": 1.772}, "bond_angles_degrees": [125.3]}, {"atom": "S28", "bonds_angstrom": {"O132": 1.638, "H211": 1.681, "Mo6": 2.566, "Mo26": 2.59}, "bond_angles_degrees": [75.3, 77.7, 83.7, 116.4, 117.9, 156.3]}]}, "near_atoms_in_HSE06_angstrom": {"start": {"H211": [-2.12, 0.43, -1.57], "S28": [-0.73, 0.34, 0.47], "Mo38": [0.85, -0.58, 2.0], "S40": [2.43, 0.35, 0.46], "S25": [0.84, -2.41, 0.46], "O132": [-2.37, 1.22, -2.02], "Mo26": [-2.35, -0.57, 1.98], "Mo6": [-0.75, 2.19, 2.0], "S14": [-2.33, -2.4, 0.44], "S8": [0.84, 3.1, 0.46], "S27": [-0.76, 0.33, 3.49], "Al69": [-1.35, 2.16, -3.04], "O169": [0.3, 1.56, -3.52], "S16": [-3.95, 0.35, 0.47], "S3": [-2.36, 3.12, 0.52], "H209": [-1.7, 3.74, -1.35], "O192": [-1.17, 3.73, -2.16], "O156": [-1.57, 0.0, -4.52], "H208": [-4.06, 1.23, -2.67], "O180": [-2.21, 2.66, -4.46], "O164": [-4.83, 1.36, -3.25]}, "top, those over 0.1 Å from the start": {"H211": [0.0, 0.0, 0.0], "S28": [-1.23, 0.74, -0.1], "Mo38": [0.63, -0.38, 1.92], "S40": [2.19, 0.56, 0.34], "S25": [0.6, -2.19, 0.33], "O132": [-1.88, 1.14, -1.55], "Mo26": [-2.57, -0.33, 1.72], "Mo6": [-0.99, 2.39, 1.75], "S14": [-2.56, -2.21, 0.26], "S8": [0.66, 3.32, 0.3], "S27": [-1.02, 0.57, 3.28], "Al69": [-1.25, 2.06, -2.93], "O169": [0.4, 1.52, -3.45], "S16": [-4.25, 0.59, 0.28], "S3": [-2.65, 3.38, 0.36], "O156": [-1.51, -0.01, -4.32], "H208": [-4.66, 1.0, -2.3], "O180": [-2.16, 2.58, -4.33], "O164": [-4.72, 1.29, -3.21]}, "end, those over 0.1 Å from the start": {"H211": [0.06, -0.18, 0.55], "S28": [-1.14, 0.7, -0.24], "S40": [2.36, 0.43, 0.38], "S25": [0.8, -2.32, 0.37], "O132": [-1.99, 1.25, -1.53], "Mo26": [-2.45, -0.42, 1.7], "Mo6": [-0.87, 2.31, 1.73], "S14": [-2.41, -2.31, 0.27], "S8": [0.79, 3.22, 0.3], "S27": [-0.87, 0.47, 3.22], "Al69": [-1.31, 2.1, -2.92], "S16": [-4.12, 0.5, 0.29], "S3": [-2.53, 3.3, 0.37], "O156": [-1.56, 0.02, -4.32], "H208": [-4.66, 1.03, -2.32], "O180": [-2.2, 2.62, -4.33]}}, "other_routes_in_r²SCAN": ["Its top lies 1.89 eV under the given one's, and in it O164–H208 also breaks and O132–H208 also forms."], "run_times": ["r²SCAN relaxation in our DFT code (210 atoms): 71 s on 16 vCPUs (AMD EPYC).", "r²SCAN single point with a search for lower states in our DFT code, 4 runs (210 atoms): 210 to 327 s each on 16 vCPUs (AMD EPYC, Intel Xeon 6975P-C).", "sketches of the reaction's routes from a model of springs: 5 s on 2 vCPUs (AMD EPYC).", "searches for saddles and their ends with a learned potential, and not DFT (210 atoms): 28 s on one shared H100.", "r²SCAN single point in our DFT code, 3 runs (210 atoms): 28 to 32 s each on 16 vCPUs (AMD EPYC).", "r²SCAN relaxation of a reaction's end in our DFT code, 6 runs (210 atoms): 112 to 628 s each on 16 vCPUs (AMD EPYC, Intel Xeon).", "r²SCAN elastic band in our DFT code, 2 runs (210 atoms): 733 to 1,104 s each on 16 vCPUs (AMD EPYC, Intel Xeon).", "HSE06 relaxation in our DFT code (210 atoms): 489 s on 16 vCPUs (AMD EPYC).", "HSE06 single point with a search for lower states in our DFT code (210 atoms): 40 s on one H200.", "HSE06 relaxation of a reaction's end in our DFT code, 2 runs (210 atoms): 372 to 755 s each on 16 vCPUs (AMD EPYC 9755, Intel Xeon).", "HSE06 elastic band in our DFT code (210 atoms): 5,151 s on 16 vCPUs (Intel Xeon).", "HSE06 single point with a search for lower states in our DFT code, 3 runs (210 atoms): 1,385 to 2,190 s each on 16 vCPUs (AMD EPYC, Intel Xeon).", "HISS single point with a search for lower states in our DFT code, 3 runs (210 atoms): 3,013 to 3,427 s each on 16 vCPUs (Intel Xeon).", "HISS single point with a search for lower states in our DFT code (210 atoms): 93 s on one H200.", "RPBE single point with a search for lower states in our DFT code, 4 runs (210 atoms): 60 to 122 s each on 16 vCPUs (AMD EPYC, Intel Xeon).", "r²SCAN displacements of hydrogen in our DFT code, 3 runs (210 atoms): 113 to 148 s each on 16 vCPUs (AMD EPYC, Intel Xeon)."]}